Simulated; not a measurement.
{"formula": "C18H6F6N2O4", "space_group": "P2_1/c", "property": "point defect", "of": {"defect": "C vacancy", "site": ["C", "4e", 0.1974, 0.5666, 0.0228]}, "method": {"name": "r²SCAN+rVV10 supercell at one k-point, searched from several starting structures in PBEsol, corrected for its size, and set against HSE06's band edges", "program": "VASP 6.6.1, with our DFT code for the band edges and the permittivity, and pydefect 0.10.1 for the correction"}, "notes": ["Only the nearest neighbours are listed, so longer bonds may be left out.", "The remaining notes are on the crystal's structure and ground state.", "In a crystal of molecules, the gap in r²SCAN+rVV10 was typically 35 to 45% narrower than by G₀W₀ in our tests."], "caution": "Some of these results are doubtful; see the notes after them.", "values": {"stable_charges": null, "transition_levels": null, "formation_energy_with_fermi_level_at_valence_band_top_eV": null, "formation_energy_with_fermi_level_in_mid_gap_eV": null}, "structure": {"cell": {"a": 10.365, "b": 4.792, "c": 17.428, "beta": 121.24}, "sites": [["C", "4e", 0.0127, 0.2657, 0.424], ["C", "4e", 0.0526, 0.0513, 0.4866], ["C", "4e", 0.069, 0.5803, 0.3338], ["C", "4e", 0.1128, 0.1434, 0.8987], ["C", "4e", 0.1974, 0.5666, 0.0228], ["C", "4e", 0.256, 0.2344, 0.4349], ["C", "4e", 0.2976, 0.0211, 0.498], ["C", "4e", 0.3082, -0.0113, 0.8496], ["C", "4e", 0.3981, 0.5942, 0.3067], ["H", "4e", 0.0963, 0.6328, 0.6074], ["H", "4e", 0.2331, 0.7328, 0.0715], ["H", "4e", 0.4079, 0.5756, 0.0268], ["O", "4e", 0.0476, 0.2072, 0.2032], ["O", "4e", 0.1799, 0.6586, 0.3147], ["N", "4e", 0.3535, 0.1842, 0.9071], ["F", "4e", 0.3348, 0.0179, 0.7242], ["F", "4e", 0.4004, 0.629, 0.7978], ["F", "4e", 0.4601, 0.4977, 0.6452]], "relaxed_in": "r²SCAN+rVV10", "starting_structure": "a measured one from the Crystallography Open Database"}, "ground_state": {"method": "r²SCAN+rVV10", "program": "our DFT code", "energy_above_hull_meV_per_atom": 259, "magnetic_order": "none"}, "notes_on_the_results": {"notes": ["Charges from +2 to −2 were calculated, in a supercell of 144 atoms whose images lie 9.6 Å apart. There, at one mean-value k-point, away from Γ, VASP relaxed 15 defect structures with PBEsol, and then, with r²SCAN+rVV10, the best at each charge that the defect held. A relaxation stops, often at its first step in the second functional, once it is predicted to gain under 4 meV more in the first or 8 meV in the second, and that gain is counted. One that runs out of steps may have up to 50 meV left. The size correction (after Kumagai and Oba) uses a static permittivity of 3.0 to 4.2 by axis. Of two sites it is on the one that is lowest at a charge of 0, by 1.32 eV in PBEsol. Its other charges were started only there, and on another site its levels may differ. Of the nine sites that C has, only three were calculated.", "The band edges are HSE06's, by our DFT code, 3.4 eV apart. Aligned by the mean electrostatic potential, HSE06's valence-band top lies 0.28 eV below r²SCAN+rVV10's, and its conduction-band bottom 0.36 eV above r²SCAN+rVV10's, whose gap is 2.75 eV with the supercell's settings. Unless it is said below, a deep level stays put while those edges move, so its depth changes by that edge's shift.", "The defect's levels aren't settled, since at a charge of −2 a run didn't finish or didn't settle.", "The study goes on without counting those runs of the defect, so none of the numbers below is settled. That leaves no calculated state at a charge of −2, though one there may be stable. It may lie far lower, so any formation energy below may be far too high, and any charge beyond those that were calculated is a guess. The states that are counted give no level in the gap.", "At a charge of 0, one H atom nearby moves 2.0 Å, into the empty site, and then has 1 C at 1.10 Å, while one other H atom moves 1.5 Å, and 3 atoms have between them formed 1 C–H bond of 1.10 Å and 1 C–C bond of 1.52 Å.", "Formation energy, not settled: 0.88 eV with the Fermi level in mid-gap (0.88 eV at the valence-band top and 0.88 eV at the conduction-band bottom), with a chemical potential, counted from the element at 0 K, of 0.00 eV for C, in equilibrium with elemental C. By these energies the crystal can't form from F₂, H₂, N₂ and O₂ at 1000 K and 1 bar (−1.09 eV for F, −0.71 eV for H, −1.03 eV for N and −1.10 eV for O), so, of the growths that its competing phases allow, the one that needs the least of those gases is taken, whether or not it is the best. These energies put the crystal 258 meV per atom above its competing phases of other formulas, so it is taken as level with them, which narrows the chemical potentials' range or fixes them.", "It didn't settle on every site, so a lower one may have been missed.", "The remaining notes are on the crystal's structure and ground state.", "Its volume ends 8% smaller than in the measured structure from which it began. The calculation leaves out thermal and zero-point expansion."], "on_the_method": {"known_error": "This sort of defect wasn't checked systematically, but donors' levels deeper than 0.1 eV were 0.4 eV from measured ones on average, and anion vacancies' 0.6 eV; formation energies were 0.5 eV off for Schottky and Frenkel pairs, nearly all in halides, and a like calculation of neutral oxygen vacancies was 0.8 eV off."}}, "run_times": {"this_property": ["Our DFT code, r²SCAN single point, 2 runs (72 atoms): 10 s (16 k-points) and 55 s (48 k-points) on 16 vCPUs.", "Our DFT code, r²SCAN single point with band energies, 4 runs (72 atoms): from 10 s (30 k-points, bands at 4 k-points) to 24 s (16 k-points, bands at 42 k-points) on 16 vCPUs (AMD EPYC), summing to 59 s.", "Our DFT code, HSE06 single point with band energies (72 atoms, 18 k-points, bands at 3 k-points): 6.7 min on 32 vCPUs (Intel Xeon).", "Our DFT code, r²SCAN DFPT Γ-point phonons, permittivity and Born charges with their ground state (72 atoms, 24 k-points, further k-points of its own for the field's response): 10 min on 16 vCPUs (Intel Xeon).", "pydefect, finite-size charge corrections, 13 runs: 2 to 4 s each on 4 vCPUs, summing to 31 s.", "Its runs, timed or not, include those on the perfect crystal, and any on an element, but not those behind its hull of competing phases."]}}